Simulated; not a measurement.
{"fragment": "SiClI", "formula": "SiClI", "face": "NiSi(111)", "about": "Part of a network of reactions for the thermal atomic layer deposition of NiSi on itself. The slab was cut from the crystal at rev-vdW-DF2's lattice (a = 5.156, b = 3.364, c = 5.600 Å), and is 8.2 Å thick, with its lowest 57% of atoms held and Ni and Si outermost. In rev-vdW-DF2 it had the lowest surface energy, by only 1 to 3%, of 39 endings of 9 low-index faces that aren't polar, each in its smallest cell, at chemical potentials midway between those of the film's equilibria with its two neighbouring solids. In rev-vdW-DF2's tests of this slab with Cl, CO and an adatom, a finer k-mesh than the energies' moved an energy of adsorption by up to 0.01 eV (0.8%), a wider cell (where the site was the same) by 0.009 eV (0.7%), and more held layers by 0.03 eV (2.3%), where the percentages are of those energies' mean size.", "method": "Plane-wave PAW DFT. rev-vdW-DF2 made the structures and vibrations, from starts that learned potentials proposed, and r²SCAN+rVV10, optB88-vdW and RPBE are single points on those structures. optB88-vdW is close kin to rev-vdW-DF2, so their agreement shows little, and RPBE has no dispersion, so it binds large fragments too weakly. A star marks what is adsorbed. Each fragment is alone in its cell on a clean face, where a film that grows is crowded and rough. Energies are electronic, with no zero-point energy unless they say so. The slab is Ni42Si48, with its lowest 51 atoms held, in a cell of 1.16 nm² by 25 Å, with a dipole correction. Its k-mesh is 2×2 shifted for structures and 3×3 shifted for energies, which are extrapolated from a Gaussian smearing of 0.2 eV. Each energy had a search for lower electronic states. rev-vdW-DF2's also tested for a magnet, and the other methods have spin only where it found one. Free molecules and solids were relaxed in rev-vdW-DF2 too, in cells and meshes of their own, and each method has one cutoff for them and the slab. Atoms count as bonded within 1.22 times the sum of their covalent radii plus 0.1 Å, and hollows of different stacking aren't told apart. Wavenumbers are with the slab held still, so by the reduced mass the stretch of a bond to one of its atoms is too low, by up to about half where that atom is much the lighter.", "search": "The learned potential PET-MAD relaxed 112 starts, which were made by docking it at random sites. It then tried 64 changes to the lowest. Another learned potential relaxed 144 more starts. DFT relaxed 6 of the proposed structures.", "known_errors": ["Against 9 binding energies of H, O and small molecules on Ru, Rh and Ir, derived from measurements, the mean absolute error was 0.33 eV (29% of the mean size) in rev-vdW-DF2, 0.49 (43%) in r²SCAN+rVV10, 0.33 (29%) in optB88-vdW and 0.29 (25%) in RPBE. In rev-vdW-DF2, all of them were too strong. RPBE's error is mostly that of NH₃ and two alkanes, which it binds too weakly or not at all. In rev-vdW-DF2, 7 differences between them of over 0.2 eV (0.61 on average) were 25% off, and 100% had the right sign. So rev-vdW-DF2 missed our pass mark (0.2 eV and 25%, with differences under 50% off and 85% right in sign). Trends between faces are barely tested. No measured case had a halogen, a precursor or a large ligand, or was on Mo or a compound.", "A random 75 early fragments were searched again, about three times as hard and from another seed. In rev-vdW-DF2 that found a state over 0.1 eV lower (3% of a mean formation energy) in 6 of them, by at most 0.8 eV. The larger ones among them had had about 50 to 65 starts on PET-MAD, where later ones have 112."], "first_starts_that_became_something_else_on_PET-MAD": {"SiCl* + I*": 35, "SiI* + Cl*": 18, "Cl* + I* + Si*": 8}, "formation_energy_eV": {"reaction": "HCl(g) + SiH4(g) + HI(g) → SiClI* + 3 H2(g)", "rev-vdW-DF2": -2.77, "r²SCAN+rVV10": -3.08, "optB88-vdW": -2.71, "RPBE": -1.8, "range": "1.28 eV, 49% of their mean size (0.37 eV without RPBE)", "signs": "agree"}, "in_rev-vdW-DF2": {"bonded": "Si to 1 Ni and 3 Si; I to 1 Si", "bonds_to_the_slab_Å": {"Si2–Ni(s)": [2.25], "Si2–Si(s)": [2.36, 2.47, 2.89], "I3–Si(s)": [2.53]}, "own_bonds_Å": {"Cl1–Si2": 2.09}, "bader_charge_e": -0.32, "bader_charges_e": {"Cl1": -0.73, "Si2": 0.81, "I3": -0.4}, "work_function_eV": {"clean": 4.92, "with_it": 5.02}, "d_band_centre_of_the_bonded_atoms_when_clean_eV": -2.02, "largest_move_of_a_slab_atom_Å": 0.89, "poses_and_their_eV_above_it_on_the_structures_mesh": [["Si to 1 Ni and 3 Si; I to 1 Si", 0.0], ["Si to 2 Si", 0.07], ["Si to 2 Si", 0.09], ["Si to 1 Ni and 1 Si; I to 1 Si", 0.33]], "structure_Å": "Cl1 0.00 0.00 3.02; Si2 0.63 -0.27 1.05; I3 3.40 -1.26 2.44; Si(s) 1.56 1.51 -0.20; Si(s) 0.55 -2.42 -0.16; Ni(s) -1.10 -0.72 -0.32; Si(s) -1.21 1.51 -0.30; Si(s) 3.85 -1.43 -0.04"}, "doubts": ["Some of these results are doubtful; see the notes after them."], "notes_on_the_results": {"doubts": ["It moves an atom of the slab by 0.89 Å, so it doesn't simply lie on the face as that was cut.", "In DFT 2 of its 6 starts didn't stay whole, and the lowest of those became SiCl* + I*, so this minimum may be a high and short-lived one, whose energy is no guide to how strongly the face binds it."]}, "run_times": ["a search for a fragment's poses with the learned potential PET-MAD (93 atoms): 359 s on 16 vCPUs (Intel Xeon).", "relaxations with a learned potential, and not DFT (93 atoms): 14 s on one shared H100.", "rev-vdW-DF2 relaxation of a slab, 7 runs (90 to 93 atoms): 40 to 937 s each on 16 vCPUs (AMD EPYC, Intel Xeon).", "rev-vdW-DF2 single point on a slab, with a search for lower electronic states, 4 runs (90 to 93 atoms): 27 to 947 s each on 16 vCPUs (AMD EPYC, Intel Xeon).", "r²SCAN+rVV10 single point on a slab, with a search for lower electronic states, 2 runs (90 to 93 atoms): 126 to 147 s each on 16 vCPUs (AMD EPYC).", "optB88-vdW single point on a slab, with a search for lower electronic states, 2 runs (90 to 93 atoms): 44 to 54 s each on 16 vCPUs (AMD EPYC).", "RPBE single point on a slab, with a search for lower electronic states, 2 runs (90 to 93 atoms): 29 to 187 s each on 16 vCPUs (AMD EPYC, Intel Xeon).", "rev-vdW-DF2 force constants of an adsorbate by finite differences in the DFT code (93 atoms): 328 s on 16 vCPUs (Intel Xeon)."]}